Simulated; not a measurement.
{"formula": "Ba3Al2Sn2", "space_group": "Immm", "property": "electron–phonon coupling and superconductivity", "method": {"name": "Harmonic phonons and their coupling to the electrons by linear response in PBEsol, with spin–orbit coupling, and then the isotropic Eliashberg equations, with an assumed μ* of 0.13, the conventional value (arXiv:cond-mat/9604124), which we take at the phonons' root mean square energy", "program": "dft", "known_error": "In our tests on 11 heavy superconductors it gave 0.4 to 3.4 times the measured transition temperatures, and typically 0.8 times."}, "notes": ["The mesh of phonons stands for a supercell 14 Å wide. The electrons' smearing of 0.4 eV, with which the phonons were calculated, can hide a weak charge-density wave. For the sums over the Fermi surface, the phonons and their coupling were interpolated onto a much denser mesh.", "A transition temperature of zero means that none was found down to 0.1 K.", "It's in PBEsol since the DFT code's linear response in r²SCAN doesn't take spin–orbit coupling."], "caution": "Some of these results are doubtful; see the notes after them.", "values": {"electron_phonon_coupling_lambda": 0.32, "lambda_by_the_element_that_moves": {"Ba": 0.13, "Al": 0.11, "Sn": 0.07}, "three_lowest_branches_share_of_lambda_percent": 14, "most_strongly_coupled_share_of_the_zone_that_gives_half_of_lambda_percent": 40, "superconducting_temperature_K": 0.0, "superconducting_temperature_at_other_mu_star_K": {"0.10": 0, "0.16": 0}, "superconducting_temperature_anisotropic_K": 0.0, "sommerfeld_coefficient_with_phonon_enhancement_mJ_per_K2_per_mol_of_formula_units": 9.0, "states_of_both_spins_at_fermi_level_per_eV_per_atom": 0.42, "plasma_energy_eV": 2.1, "root_mean_square_fermi_speed_1e6_m_per_s": 0.37, "coupling_weighted_logarithmic_mean_phonon_energy_meV": 11, "coupling_weighted_root_mean_square_phonon_energy_meV": 14, "lambda_times_mean_square_phonon_energy_meV2": 64, "phonon_energy_below_which_half_of_lambda_lies_meV": 11, "highest_phonon_energy_meV": 46}, "structure": {"cell": {"a": 4.614, "b": 5.286, "c": 20.721}, "sites": [["Ba", "2a", 0, 0, 0], ["Ba", "4j", 0.5, 0, 0.182], ["Al", "4i", 0, 0, 0.4385], ["Sn", "4j", 0.5, 0, 0.3644]], "relaxed_in": "r²SCAN", "starting_structure": "a measured one from the Crystallography Open Database"}, "ground_state": {"method": "r²SCAN", "program": "dft", "energy_above_hull_meV_per_atom": 0, "magnetic_order": "none"}, "notes_on_the_results": {"notes": ["The values aren't for the structure given, but for the one to which it relaxes again in PBEsol without spin–orbit coupling, where its volume is 4.4% smaller.", "With an eighth of the points on the mesh for the Fermi surface, λ comes out 7% higher. That is usually mostly the coarser mesh's own error, and no error bar. The full mesh's density of states is within 3% of the converged one. The phonons' own mesh wasn't refined. The phonons were calculated directly at none of the wavevectors that would double the primitive cell, so an instability there could be missed."]}, "run_times": {"this_property": ["PBEsol single point, 2 runs (7 atoms): 10 s (48 k-points) and 21 s (392 k-points) on 4 vCPUs (AMD EPYC).", "PBEsol relaxation (7 atoms, 160 k-points, 6 steps): 25 s on 4 vCPUs (AMD EPYC).", "PBEsol+SOC DFPT electron–phonon coupling with its ground state, Boltzmann resistivity and Eliashberg equations (7 atoms, 72 k-points, 9-point q-mesh, 1,944-point fine k- and q-mesh): 2.6 h on 60 vCPUs (AMD EPYC).", "Together these used 157 vCPU-hours."]}}